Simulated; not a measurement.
{"material": "amorphous SiO₂/largely crystalline HfO₂ with an oxide layer of 50% C and 50% Y", "family": "dipole layers between amorphous silica and largely crystalline hafnia", "design": {"dopant": "Y", "codopant": "C", "share": 50}, "added_cations_1e14_per_cm2": {"C": 3.63, "Y": 3.63}, "method": "Learned potentials made this structure. NEP89 quenched the two films, and PET-MAD relaxed them, and then, with every mass set to 25 u, melted the middle of the stack at 5000 K, held it at 3200 K for 4.5 ps, cooled it to 1400 K in 9 ps and then to 100 K, and relaxed it. r²SCAN at 500 eV (PAW, Γ point, dipole correction) then relaxed it for up to 12 steps, towards 0.12 eV/Å. Atoms tagged 0 stayed where the potentials put them, and those tagged 2 moved as one body. The undoped stacks' and crystalline oxides' values were calculated beforehand in the DFT code, with the same PAW files. A threshold shift is the vacuum step of a blank, which is the same stack with a layer of HfO₂, less this stack's. In trials with C alone, no chain of bonds joined the silica to the hafnia in 12 of 16 cells. The shift of such a cell is that of two separate faces with the oxide between them, and not of a bonded gate stack. About half of the carbon was free CO₂.", "check_against_measurements": "This method missed its check: for six elements, differences between mean shifts were 0.32 V off, where 0.25 was allowed and predicting no change gives 0.44. That supports a large change's direction, and not its size. The other quantities are unchecked. No measured shift was compared for C. Measured with Y alone, in other stacks: −0.14 V for 0.1 nm of its oxide, and −0.22 V for 0.7 nm (Zheng et al., IEEE Transactions on Electron Devices, 2022).", "limits": "There is no silicon channel, gate metal or fixed charge, and the layer was put at the interface by hand. The potentials have no explicit long-range electrostatics. PET-MAD's energies favour large dipoles more than r²SCAN's do, so it probably exaggerates differences between layers. The slab's free faces can set its gap. The melt's height is fixed by an assumed volume for each oxide, which the added thickness mostly repeats.", "note": "This is one small glass. Its step scatters from glass to glass by 0.6 to 1.2 V, depending on the layer, so only the mean of many is a prediction. A state's shares are as the DFT code divides it among the atoms, and another division would give other shares.", "zero_of_the_shifts": "The blank only adds HfO₂ to HfO₂, which should shift nothing, yet its vacuum step lies 0.26 ± 0.05 V from that of the stack with no layer, for an unknown cause. So the zero of these shifts is unsure by about that much, and those from the blank were mostly more negative than the measured ones.", "threshold_shift_of_all_cells_V": {"mean": -0.481, "standard_error": 0.088, "cells": 124, "mean_from_the_stack_with_no_layer": -0.215}, "r2SCAN": {"vacuum_step_hafnia_less_silica_eV": -1.669, "slab_gap_eV": 4.26, "highest_filled_state_shares": {"Si": 0.0, "O": 0.94, "Hf": 0.05, "Y": 0.0, "C": 0.0}, "lowest_empty_state_shares": {"Si": 0.0, "O": 0.4, "Hf": 0.6, "Y": 0.0, "C": 0.0}, "threshold_shift_V": 0.265, "largest_force_left_eV_per_angstrom": 0.054, "dopants": {"C": {"effective_coordination_number": 2.45, "oxygen_bond_angstrom": 1.222, "share_of_its_oxygens_on_Si": 0.0, "share_of_its_oxygens_on_Hf": 0.4}, "Y": {"effective_coordination_number": 5.48, "oxygen_bond_angstrom": 2.262, "share_of_its_oxygens_on_Si": 0.35, "share_of_its_oxygens_on_Hf": 0.5}}, "Si_O_Si_bridges": 45, "oxygens_on_one_Si": 6, "O_O_bonds": 0}, "structure_from_the_learned_potentials": {"cell_angstrom": [10.5, 10.5, 30.0], "elements": "Si O Si O O Si Si O Si O O O O Si O Si O O O O Si O Si O O Si Si Si O O O O Si O O Si O O O Si O O O Si O Si O O O O O O O Si Si O O O O O O O Si Si Si O Si O O Si O O O Hf O O O Hf Hf O Hf O O O O O O O O O O Hf O O O Hf O O O Hf O O O O O Hf O O O Hf O Hf O Hf Hf O Hf O O O O O Hf Hf O Hf Hf O O O Hf O Hf Hf O O Hf O O O Hf O Hf Hf O Y C O O C O O Y O C O O O C Y Y O O O O O", "tags": "0000110001101111111110100001111010101101010011010100110011100000000011001221112122121221222111111121221122212212212212111222111122122112212221111111111111111111111111", "positions_angstrom": [[4.75, 7.036, 8.792], [2.42, 5.132, 6.046], [0.911, 1.338, 6.311], [9.968, 1.146, 5.542], [8.001, 1.519, 12.2], [7.294, 5.63, 9.438], [4.015, 5.354, 6.423], [6.361, 6.863, 9.002], [9.177, 10.267, 5.975], [1.865, 6.373, 9.064], [5.603, 0.439, 12.032], [8.077, 5.046, 8.144], [1.692, 3.842, 12.892], [4.148, 0.629, 11.301], [6.218, 4.562, 9.94], [0.302, 0.822, 14.292], [0.661, 9.823, 14.738], [9.361, 7.999, 12.362], [4.51, 0.93, 9.702], [1.91, 8.888, 9.692], [2.215, 4.814, 9.427], [4.184, 5.686, 8.032], [2.899, 8.346, 10.896], [8.884, 2.545, 8.256], [4.571, 6.675, 5.635], [6.017, 2.934, 6.398], [1.333, 4.062, 6.639], [6.607, 1.552, 11.426], [9.793, 1.447, 15.358], [4.962, 5.185, 12.313], [3.433, 9.732, 11.517], [9.097, 10.41, 7.615], [0.5, 4.274, 11.87], [2.568, 8.235, 5.654], [3.22, 1.754, 12.096], [8.727, 3.839, 7.283], [10.408, 0.748, 12.718], [7.035, 1.226, 9.885], [7.56, 3.459, 6.194], [9.497, 6.869, 11.256], [10.188, 4.301, 6.646], [5.636, 2.847, 11.553], [1.618, 2.688, 5.805], [0.97, 7.788, 9.007], [10.152, 7.455, 9.873], [9.53, 1.575, 11.639], [4.386, 8.223, 7.731], [9.86, 3.143, 11.854], [6.209, 0.022, 7.65], [9.772, 0.985, 10.135], [0.701, 8.116, 7.473], [10.209, 9.089, 5.454], [1.026, 4.337, 10.391], [2.64, 2.599, 13.36], [6.171, 10.5, 6.02], [0.667, 1.459, 7.91], [8.23, 6.029, 10.695], [3.592, 4.355, 10.219], [4.114, 7.46, 10.215], [5.818, 1.536, 5.559], [7.659, 10.104, 5.445], [1.819, 3.884, 8.161], [4.148, 8.184, 6.109], [5.887, 1.155, 8.76], [1.2, 8.951, 6.168], [4.926, 4.071, 6.006], [9.696, 1.158, 8.501], [5.078, 9.391, 5.519], [10.386, 5.752, 12.208], [5.04, 4.278, 10.996], [1.77, 10.483, 6.18], [5.759, 2.565, 7.969], [1.491, 7.732, 20.912], [4.282, 2.413, 24.131], [0.282, 9.417, 22.543], [8.932, 5.443, 19.516], [9.289, 2.884, 19.145], [5.63, 9.638, 20.396], [6.948, 7.663, 23.028], [7.051, 6.11, 15.051], [4.285, 5.912, 24.13], [3.139, 0.664, 24.553], [6.301, 7.71, 20.783], [5.581, 7.662, 24.501], [8.367, 3.83, 16.897], [0.284, 5.915, 22.542], [5.532, 9.416, 22.544], [8.157, 0.943, 17.62], [0.329, 4.163, 24.498], [8.058, 2.413, 22.739], [8.06, 5.914, 22.738], [2.825, 4.354, 19.362], [3.753, 6.211, 19.727], [9.452, 0.535, 20.465], [0.718, 3.615, 16.399], [5.611, 5.796, 20.384], [1.16, 9.314, 18.669], [1.064, 1.876, 18.543], [8.388, 4.164, 24.55], [10.431, 6.14, 20.443], [5.53, 2.414, 22.544], [3.14, 7.664, 24.552], [3.065, 4.496, 17.365], [6.16, 5.38, 18.557], [0.279, 2.412, 22.54], [9.534, 2.412, 24.127], [3.138, 4.164, 24.555], [3.9, 9.185, 19.316], [5.58, 4.162, 24.5], [9.536, 9.412, 24.131], [7.484, 8.303, 15.664], [9.533, 5.912, 24.128], [0.332, 0.664, 24.5], [7.708, 4.161, 18.744], [1.697, 4.164, 23.027], [2.81, 9.414, 22.74], [9.73, 2.47, 17.11], [5.532, 5.913, 22.543], [3.624, 2.394, 18.857], [1.54, 0.588, 20.832], [1.266, 4.061, 20.747], [8.39, 0.665, 24.555], [4.284, 9.414, 24.129], [6.947, 0.664, 23.029], [6.808, 4.062, 20.819], [0.012, 9.428, 20.461], [1.593, 9.074, 16.466], [6.459, 10.396, 18.59], [2.807, 2.414, 22.742], [2.811, 5.912, 22.741], [5.326, 2.336, 20.445], [5.58, 0.665, 24.502], [1.697, 0.663, 23.026], [2.591, 7.699, 19.174], [6.605, 3.317, 14.562], [8.059, 9.414, 22.747], [1.699, 7.663, 23.026], [4.286, 4.066, 20.707], [8.39, 7.661, 24.554], [0.331, 7.665, 24.499], [6.946, 4.163, 23.026], [9.42, 7.842, 20.446], [0.104, 2.146, 20.369], [2.736, 0.54, 19.127], [2.66, 7.564, 17.206], [4.861, 5.091, 14.336], [6.54, 2.186, 14.845], [3.684, 3.178, 14.478], [1.247, 5.964, 18.879], [3.45, 7.371, 14.758], [0.38, 7.508, 15.824], [6.685, 0.742, 21.004], [2.606, 2.507, 16.542], [4.701, 7.312, 14.721], [7.252, 7.224, 15.353], [2.799, 8.474, 14.77], [6.605, 2.138, 18.716], [2.781, 6.225, 14.729], [7.117, 0.957, 18.305], [0.652, 7.837, 13.573], [1.352, 5.731, 16.615], [2.66, 0.293, 17.024], [1.739, 1.656, 14.368], [6.446, 1.082, 15.139], [2.104, 7.57, 12.025], [4.21, 0.684, 20.618]]}, "structure_after_r2SCAN": {"cell_angstrom": [10.5, 10.5, 30.0], "elements": "Si O Si O O Si Si O Si O O O O Si O Si O O O O Si O Si O O Si Si Si O O O O Si O O Si O O O Si O O O Si O Si O O O O O O O Si Si O O O O O O O Si Si Si O Si O O Si O O O Hf O O O Hf Hf O Hf O O O O O O O O O O Hf O O O Hf O O O Hf O O O O O Hf O O O Hf O Hf O Hf Hf O Hf O O O O O Hf Hf O Hf Hf O O O Hf O Hf Hf O O Hf O O O Hf O Hf Hf O Y C O O C O O Y O C O O O C Y Y O O O O O", "tags": "0000110001101111111110100001111010101101010011010100110011100000000011001221112122121221222111111121221122212212212212111222111122122112212221111111111111111111111111", "positions_angstrom": [[4.75, 7.036, 8.792], [2.42, 5.132, 6.046], [0.911, 1.338, 6.311], [9.968, 1.146, 5.542], [7.996, 1.413, 12.209], [7.273, 5.613, 9.422], [4.015, 5.354, 6.423], [6.361, 6.863, 9.002], [9.177, 10.267, 5.975], [1.859, 6.365, 9.074], [5.568, 0.425, 12.014], [8.077, 5.046, 8.144], [1.628, 3.725, 12.897], [4.132, 0.578, 11.243], [6.199, 4.534, 9.894], [0.392, 0.609, 14.151], [0.75, 9.618, 14.622], [9.356, 7.92, 12.353], [4.506, 0.879, 9.66], [1.915, 8.888, 9.678], [2.212, 4.804, 9.431], [4.184, 5.686, 8.032], [2.899, 8.314, 10.872], [8.884, 2.545, 8.256], [4.571, 6.675, 5.635], [6.017, 2.934, 6.398], [1.333, 4.062, 6.639], [6.6, 1.522, 11.433], [9.859, 1.224, 15.185], [4.991, 5.172, 12.276], [3.427, 9.686, 11.523], [9.097, 10.41, 7.615], [0.468, 4.185, 11.848], [2.568, 8.235, 5.654], [3.189, 1.74, 11.94], [8.727, 3.839, 7.283], [10.459, 0.612, 12.596], [7.025, 1.227, 9.89], [7.56, 3.459, 6.194], [9.48, 6.814, 11.226], [10.188, 4.301, 6.646], [5.664, 2.841, 11.557], [1.618, 2.688, 5.805], [0.97, 7.788, 9.007], [10.148, 7.425, 9.862], [9.514, 1.484, 11.617], [4.386, 8.223, 7.731], [9.828, 3.056, 11.814], [6.209, 0.022, 7.65], [9.744, 0.924, 10.111], [0.701, 8.116, 7.473], [10.209, 9.089, 5.454], [1.032, 4.292, 10.389], [2.637, 2.495, 13.259], [6.171, 10.5, 6.02], [0.667, 1.459, 7.91], [8.211, 5.982, 10.682], [3.589, 4.336, 10.213], [4.126, 7.449, 10.212], [5.818, 1.536, 5.559], [7.659, 10.104, 5.445], [1.819, 3.884, 8.161], [4.148, 8.184, 6.109], [5.887, 1.155, 8.76], [1.2, 8.951, 6.168], [4.926, 4.071, 6.006], [9.696, 1.158, 8.501], [5.078, 9.391, 5.519], [10.354, 5.664, 12.182], [5.044, 4.254, 10.97], [1.77, 10.483, 6.18], [5.759, 2.565, 7.969], [1.651, 7.391, 20.682], [4.436, 2.06, 23.898], [0.436, 9.063, 22.309], [9.109, 5.128, 19.26], [9.421, 2.564, 18.973], [5.805, 9.291, 20.152], [7.102, 7.31, 22.795], [7.231, 5.923, 14.808], [4.439, 5.558, 23.896], [3.293, 0.31, 24.319], [6.465, 7.364, 20.56], [5.735, 7.308, 24.267], [8.5, 3.504, 16.697], [0.438, 5.562, 22.309], [5.687, 9.062, 22.311], [8.334, 0.61, 17.44], [0.484, 3.81, 24.264], [8.212, 2.06, 22.506], [8.215, 5.56, 22.504], [2.987, 4.038, 19.147], [3.917, 5.888, 19.511], [9.616, 0.188, 20.246], [0.887, 3.33, 16.268], [5.762, 5.464, 20.16], [1.331, 8.996, 18.458], [1.204, 1.526, 18.329], [8.543, 3.81, 24.317], [10.603, 5.795, 20.209], [5.684, 2.061, 22.31], [3.295, 7.311, 24.318], [3.265, 4.204, 17.155], [6.304, 5.059, 18.333], [0.433, 2.059, 22.306], [9.688, 2.059, 23.894], [3.292, 3.81, 24.322], [4.064, 8.843, 19.115], [5.734, 3.809, 24.266], [9.691, 9.059, 23.897], [7.746, 8.084, 15.484], [9.688, 5.559, 23.894], [0.486, 0.311, 24.266], [7.857, 3.848, 18.534], [1.851, 3.81, 22.793], [2.965, 9.061, 22.507], [9.888, 2.185, 16.943], [5.687, 5.559, 22.31], [3.764, 2.073, 18.654], [1.702, 0.241, 20.616], [1.422, 3.727, 20.52], [8.545, 0.312, 24.321], [4.438, 9.06, 23.896], [7.101, 0.31, 22.796], [6.963, 3.721, 20.585], [0.167, 9.08, 20.237], [1.737, 8.809, 16.299], [6.584, 10.077, 18.345], [2.962, 2.061, 22.508], [2.966, 5.559, 22.507], [5.48, 1.998, 20.214], [5.735, 0.312, 24.268], [1.851, 0.309, 22.792], [2.758, 7.368, 18.951], [6.665, 3.119, 14.487], [8.213, 9.06, 22.513], [1.853, 7.31, 22.793], [4.443, 3.736, 20.49], [8.544, 7.307, 24.321], [0.486, 7.311, 24.265], [7.101, 3.81, 22.793], [9.588, 7.491, 20.225], [0.256, 1.798, 20.148], [2.905, 0.204, 18.921], [2.822, 7.279, 16.992], [4.981, 4.909, 14.281], [6.613, 1.993, 14.807], [3.726, 3.035, 14.343], [1.423, 5.635, 18.646], [3.568, 7.172, 14.608], [0.506, 7.242, 15.706], [6.844, 0.398, 20.763], [2.775, 2.207, 16.374], [4.818, 7.126, 14.668], [7.475, 7.022, 15.142], [2.902, 8.266, 14.59], [6.739, 1.814, 18.466], [2.91, 6.023, 14.538], [7.266, 0.633, 18.077], [0.668, 7.644, 13.494], [1.533, 5.439, 16.383], [2.852, -0.012, 16.838], [1.826, 1.442, 14.234], [6.525, 0.894, 15.132], [2.092, 7.472, 11.936], [4.382, 0.345, 20.39]]}, "run_times": ["melt and quench of 2 cells with the learned potential PET-MAD, 64 runs (166 atoms): 2,106 to 6,745 s each on 4 vCPUs (AMD EPYC, Intel Xeon).", "r²SCAN relaxation, 125 runs (166 atoms): 161 to 999 s each on 16 vCPUs (AMD EPYC, Intel Xeon).", "HSE06 single point, 4 runs (166 atoms): 435 to 1,223 s each on 16 vCPUs (AMD EPYC, Intel Xeon)."]}